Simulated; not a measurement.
{"formula": "CaMgS2", "space_group": "R-3m", "property": "band gap under pressure", "method": {"name": "r²SCAN, from cells of slightly less and more volume with the shape and atoms relaxed, at 0 K", "program": "dft", "known_error": "In our tests of r²SCAN on nine mostly stiff crystals without moments, the gap's dE/d ln V was on average 1.0 eV from the measured one and its dE/dP 7 meV per GPa, though a soft crystal's error per GPa can be many times that."}, "notes": ["The remaining notes are on the crystal's structure and ground state.", "The gap in r²SCAN is typically 20 to 30% too narrow, by our tests."], "caution": "Some of these results are doubtful; see the notes after them.", "structure": {"cell": {"a": 3.855, "c": 18.884}, "sites": [["Ca", "3a", 0, 0, 0], ["Mg", "3b", 0, 0, 0.5], ["S", "6c", 0, 0, 0.2431]], "relaxed_in": "r²SCAN", "starting_structure": "a calculated one from the Materials Project"}, "values": {"gap_slope_with_pressure_meV_per_GPa": -36.1, "gap_slope_with_log_volume_eV": 2.51, "least_direct_gap_slope_with_log_volume_eV": 0.76, "hydrostatic_bulk_modulus_GPa": 69.6}, "ground_state": {"method": "r²SCAN", "program": "dft", "energy_above_hull_meV_per_atom": 28, "band_gap_eV": 3.2, "magnetic_order": "none"}, "notes_on_the_results": {"notes": ["With 2% less and more volume (steps of 0.02 in ln V), and the shape and atoms relaxed, the pressure changes by +1.45 and −1.33 GPa, which is a bulk modulus of 69.6 GPa. Each 1% of volume changes a by 0.34% and c by 0.32%.", "The r²SCAN gap changes by −52 meV when squeezed and by +49 meV when stretched, so dE/d ln V is 2.51 eV and dE/dP is −36.1 meV per GPa.", "The least direct gap changes by −16 meV when squeezed and by +15 meV when stretched, so its dE/d ln V is 0.76 eV and its dE/dP is −10.9 meV per GPa.", "A slope of under 1 eV in the volume is within the method's error, so even its sign is unsure."]}, "run_times": {"this_property": ["r²SCAN relaxation in a fixed cell, 5 runs (4 atoms, 500 k-points): from 5 s (1 step) to 8 s (2 steps) on 4 vCPUs, summing to 32 s.", "r²SCAN single point with band energies, 3 runs (4 atoms, 108 k-points, bands at 35 k-points): 5 s each on 4 vCPUs (AMD EPYC), summing to 15 s.", "Together these used 3.1 vCPU-minutes."]}}